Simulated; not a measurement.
{"material": "Ru on InGaP₂(110)", "family": "semiconductors under one contact", "design": {"semiconductor": "InGaP2", "face": "(110)", "contact": "Ru"}, "name": "Ru on InGaP₂(110)", "semiconductor": "InGaP2", "semiconductor_face": "(110)", "contact": "Ru", "contact_structure": "hcp", "contact_space_group": "P6_3/mmc", "spin": "none, so any magnetic order is left out", "terminating_element": null, "segregated_element": null, "method": "Periodic cells of alternating semiconductor and contact, each with two interfaces and its own orientation of the contact, which takes the strain. The learned potential PET-MAD chose each cell's endings and arrangement. Our DFT code then relaxed all but the semiconductor's middle in r²SCAN (PAW, 480 eV). A barrier joins r²SCAN's Fermi level to the bulk's HSE06 band edges through the electrostatic potential in that middle, with spin–orbit coupling in the valence edge. It and the interface energy are means of the cell's two interfaces. The interface energy is against the bulk semiconductor and the strained contact, whose strain energy is the learned potential's, at the chemical potentials given, which are in the middle of any range that is left free, and against the pure element for any added atoms. That with no reservoir has each cell at the potentials that favour it least, of those that the two crystals allow with the difference between the two mixed elements held as given. A relaxation has settled once its forces are under 0.12 eV/Å and the next step promises under 0.03 eV, or once they are under 0.35 eV/Å and two steps have gained under 0.03 eV.", "check_against_measurements": {"summary": "The calculated electron barriers were compared with 84 published values, for cleanly laid metals and a few silicides on 16 semiconductors, and their difference between two semiconductors under one contact was 0.42 eV off (root mean square), or 0.38 eV without two partly finished cases. Diamond, SiC, GaN and ZnO were then set aside, as their barriers had been 0.6 to 1.2 eV off in separate checks of changing the contact, and on the other eleven it was 0.30 eV off, against 0.58 eV for predicting none, with barriers that were 0.16 eV too low on average, and nearly 0.4 eV on ZnS, ZnTe and CdTe. The difference between two contacts on one III–V crystal was worse than predicting none, and so was that between two nitrides or other such compounds on Si or Ge. On Ge, counting a later comparison, six of the seven contacts that were calculated under 0.35 eV measure 0.49 to 0.60. The ordered alloys, InAs, GaSb, AlSb, AlP, BP, BAs, BeTe, CdSe, the polar faces of CdS, compound contacts on any of these but Si and Ge, hole barriers, interface energies and the effect of changing the face are unchecked.", "properties": {"electron barrier": {"bar": "missed, with an error in a change of 0.42 eV, against a bar of 0.40 and 1.50 for predicting no change, once two partly finished cases are counted", "least_change_taken_as_resolved": "0.45 eV"}}, "failed": {"a barrier's change between two contacts on one III–V crystal": "an error in a change of 0.22 eV, against a bar of 0.40 and 0.17 for predicting no change", "a barrier's change between two nitrides or other such compounds on Si or Ge": "an error in a change of 0.36 eV, against a bar of 0.40 and 0.26 for predicting no change"}}, "notes": ["every interface is clean and at 0 K; the search lets the outer 3 to 4 Å of each crystal mix, which for a reactive metal can take up most or all of the contact, as that may be only 11 Å thick", "the search is short and can miss the lowest arrangement, and the barriers have no image lowering or band bending", "the k-mesh is shifted to leave out the zone's centre, so states at a band's very edge aren't sampled; a negative barrier means that the Fermi level lies in the band, and its size is rough", "VASP supplied the band edges' small steps from the k-mesh to the true extrema, and the spin–orbit shift", "the two mixed elements' chemical potentials differ as the energies of formation of InP and GaP do, or as nearly as the contact allows", "InGaP₂ is an ordered crystal, which stands for the alloy with equal parts"], "caution": "Some of these results are doubtful; see the notes after them.", "electron_barrier_eV": 0.51, "hole_barrier_eV": 1.23, "hse06_band_gap_eV": 1.73, "interface_energy_J_per_m2": 0.86, "interface_energy_with_no_reservoir_J_per_m2": 0.97, "values_are": "means over the cells", "cells_without_a_result": 0, "barrier_standard_error_eV": 0.07, "barrier_standard_error_is": "from the 0.14 eV by which such a contact's cells usually scatter", "chemical_potentials_against_the_elements_eV": {"In": -0.35, "Ga": -0.64, "P": -0.35, "Ru": 0.0}, "cells": [{"contact_face": "(0001)", "contact_strains_percent": [-1.3, -2.4], "area_angstrom2": 91.5, "formula": "Ga32In28P62Ru120", "electron_barrier_eV": 0.45, "hole_barrier_eV": 1.28, "interface_energy_J_per_m2": 1.07, "k_mesh": [4, 2, 1], "largest_force_eV_per_angstrom": 0.052, "relaxation_settled": true, "thickest_mixed_layer_angstrom": 0.0, "contact_atoms": 120, "contact_atoms_over_3.6_angstrom_from_the_semiconductors": 90, "structure_from_the_learned_potential": {"lattice_angstrom": [[-8.004, 0.0, 0.0], [-4.002, -11.427, 0.0], [-1.352, 2.019, 47.401]], "species": ["Ru", "Ru", "Ru", "Ru", "Ru", "Ru", "Ru", "Ru", "Ru", "Ru", "Ru", "Ru", "Ru", "Ru", "Ru", "Ru", "Ru", "Ru", "Ru", "Ru", "Ru", "Ru", "Ru", "Ru", "Ru", "Ru", "Ru", "Ru", "Ru", "Ru", "P", "P", "P", "P", "P", "Ga", "Ga", "Ga", "Ga", "In", "In", "In", "In", "P", "P", "P", "P", "P", "P", "P", "P", "Ga", "Ga", "Ga", "Ga", "In", "In", "In", "In", "P", "P", "P", "P", "Ga", "P", "Ga", "P", "Ga", "P", "Ga", "P", "P", "In", "P", "In", "P", "In", "P", "In", "Ga", "P", "Ga", "P", "Ga", "P", "Ga", "P", "P", "In", "P", "In", "P", "In", "P", "In", "Ga", "P", "Ga", "P", "Ga", "P", "Ga", "P", "P", "In", "P", "In", "P", "In", "P", "In", "Ga", "P", "Ga", "P", "Ga", "P", "Ga", "P", "P", "P", "P", "P", "In", "In", "In", "In", "Ga", "Ga", "P", "Ga", "Ga", "P", "P", "P", "P", "P", "In", "P", "P", "In", "In", "In", "Ga", "Ga", "Ga", "Ga", "P", "P", "P", "P", "P", "Ru", "Ru", "Ru", "Ru", "Ru", "Ru", "Ru", "Ru", "Ru", "Ru", "Ru", "Ru", "Ru", "Ru", "Ru", "Ru", "Ru", "Ru", "Ru", "Ru", "Ru", "Ru", "Ru", "Ru", "Ru", "Ru", "Ru", "Ru", "Ru", "Ru", "Ru", "Ru", "Ru", "Ru", "Ru", "Ru", "Ru", "Ru", "Ru", "Ru", "Ru", "Ru", "Ru", "Ru", "Ru", "Ru", "Ru", "Ru", "Ru", "Ru", "Ru", "Ru", "Ru", "Ru", "Ru", "Ru", "Ru", "Ru", "Ru", "Ru", "Ru", "Ru", "Ru", "Ru", "Ru", "Ru", "Ru", "Ru", "Ru", "Ru", "Ru", "Ru", "Ru", "Ru", "Ru", "Ru", "Ru", "Ru", "Ru", "Ru", "Ru", "Ru", "Ru", "Ru", "Ru", "Ru", "Ru", "Ru", "Ru", "Ru"], "cartesian_positions_angstrom": [[-9.89, -7.47, -18.404], [-8.529, -5.198, -18.394], [-3.229, -5.18, -18.36], [-8.552, -9.75, -18.345], [-5.881, -0.613, -18.331], [-4.557, -7.472, -18.348], [-7.208, -7.475, -18.349], [-3.201, -0.602, -18.318], [-11.225, -9.764, -18.339], [-1.892, -2.899, -18.33], [-0.573, -0.617, -18.293], [-7.203, -2.909, -18.289], [-4.552, -2.922, -18.266], [-5.884, -9.79, -18.269], [-5.862, -5.177, -18.262], [-1.863, -4.438, -16.306], [-8.539, -6.713, -16.29], [-3.254, -6.696, -16.282], [-4.584, 0.157, -16.221], [-8.559, -2.171, -16.217], [-7.21, -8.982, -16.222], [-4.56, -8.986, -16.216], [-5.888, -2.167, -16.19], [-7.189, 0.138, -16.207], [-3.204, -2.153, -16.17], [-9.894, -9.028, -16.18], [-5.874, -6.725, -16.153], [-7.236, -4.443, -16.152], [-1.89, 0.119, -15.78], [-4.485, -4.416, -15.68], [-9.9, -7.382, -14.594], [-2.691, -3.552, -14.4], [-5.893, -9.493, -14.393], [-9.896, -10.513, -14.365], [-6.153, -3.57, -14.338], [-7.386, -6.178, -14.146], [-3.622, -0.644, -14.093], [-8.213, -0.621, -14.09], [-4.412, -6.31, -14.063], [-9.917, -8.638, -12.233], [-2.076, -2.964, -11.986], [-5.966, -8.658, -11.97], [-6.029, -2.779, -11.958], [-7.884, -7.011, -11.961], [-8.106, -1.357, -11.894], [-3.983, -7.104, -11.899], [-3.981, -1.297, -11.877], [-10.01, -10.098, -10.09], [-5.974, -4.398, -10.02], [-1.979, -4.484, -10.006], [-6.011, -10.148, -9.964], [-7.943, -5.73, -9.978], [-4.006, -5.74, -9.967], [-8.007, 0.019, -9.953], [-4.025, 0.035, -9.93], [-10.006, -8.586, -8.03], [-1.993, -2.871, -8.016], [-5.993, -2.86, -7.99], [-6.001, -8.559, -7.98], [-7.994, -1.317, -7.998], [-8.004, -7.031, -7.999], [-3.996, -1.318, -7.991], [-3.997, -7.032, -7.986], [-8.004, -5.714, -6.003], [-10.005, -10.119, -6.003], [-4.002, -5.714, -6.003], [-6.003, -10.119, -6.003], [-4.002, 0.0, -6.003], [-6.003, -4.406, -6.003], [0.0, 0.0, -6.003], [-2.001, -4.406, -6.003], [-8.004, -7.021, -4.002], [-10.005, -8.57, -4.002], [-4.002, -7.021, -4.002], [-6.003, -8.57, -4.002], [-4.002, -1.308, -4.002], [-6.003, -2.857, -4.002], [-8.004, -1.308, -4.002], [-2.001, -2.857, -4.002], [-8.004, -5.714, -2.001], [-10.005, -10.119, -2.001], [-4.002, -5.714, -2.001], [-6.003, -10.119, -2.001], [-4.002, 0.0, -2.001], [-6.003, -4.406, -2.001], [0.0, 0.0, -2.001], [-2.001, -4.406, -2.001], [-8.004, -7.021, 0.0], [-10.005, -8.57, 0.0], [-4.002, -7.021, 0.0], [-6.003, -8.57, 0.0], [-4.002, -1.308, 0.0], [-6.003, -2.857, 0.0], [-8.004, -1.308, 0.0], [-2.001, -2.857, 0.0], [-8.004, -5.714, 2.001], [-10.005, -10.119, 2.001], [-4.002, -5.714, 2.001], [-6.003, -10.119, 2.001], [-4.002, 0.0, 2.001], [-6.003, -4.406, 2.001], [0.0, 0.0, 2.001], [-2.001, -4.406, 2.001], [-8.004, -7.021, 4.002], [-10.005, -8.57, 4.002], [-4.002, -7.021, 4.002], [-6.003, -8.57, 4.002], [-4.002, -1.308, 4.002], [-6.003, -2.857, 4.002], [-8.004, -1.308, 4.002], [-2.001, -2.857, 4.002], [-8.004, -5.714, 6.003], [-10.005, -10.119, 6.003], [-4.002, -5.714, 6.003], [-6.003, -10.119, 6.003], [-4.002, 0.0, 6.003], [-6.003, -4.406, 6.003], [0.0, 0.0, 6.003], [-2.001, -4.406, 6.003], [-8.015, -7.042, 7.988], [-3.988, -7.05, 7.988], [-4.003, -1.309, 7.994], [-8.018, -1.311, 8.004], [-6.009, -2.832, 7.968], [-10.001, -8.604, 8.008], [-6.004, -8.588, 8.019], [-2.014, -2.866, 8.023], [-8.063, -5.656, 9.9], [-4.003, -5.701, 9.924], [-6.016, -4.461, 9.914], [-3.996, -0.045, 9.994], [-7.983, -0.042, 10.006], [-5.996, -10.19, 10.033], [-9.992, -10.157, 10.049], [-2.034, -4.355, 10.094], [-8.028, -6.972, 11.84], [-4.109, -7.067, 11.869], [-5.95, -2.976, 11.899], [-3.98, -1.404, 11.946], [-7.908, -1.395, 11.96], [-10.042, -8.494, 11.949], [-6.12, -8.626, 11.978], [-1.943, -2.946, 12.289], [-7.678, -6.248, 14.033], [-4.197, -6.255, 14.036], [-4.493, -0.556, 14.078], [-7.325, -0.573, 14.121], [-5.909, -3.673, 14.341], [-10.17, -9.18, 14.357], [-6.886, -9.086, 14.38], [-1.919, -4.588, 14.386], [-1.852, -0.212, 14.502], [-5.907, -5.497, 15.674], [-8.55, -10.017, 15.747], [-11.267, -10.034, 16.14], [-5.902, -0.888, 16.156], [-3.225, -5.443, 16.159], [-9.921, -7.724, 16.149], [-4.576, -3.153, 16.168], [-7.232, -7.696, 16.163], [-8.595, -5.431, 16.171], [-7.227, -3.161, 16.176], [-5.862, -10.01, 16.174], [-3.236, -0.925, 16.216], [-1.904, -3.146, 16.224], [-4.565, -7.727, 16.218], [-0.558, -0.934, 16.266], [-9.886, -9.275, 18.224], [-5.901, -2.418, 18.251], [-4.592, -4.707, 18.252], [-7.217, -4.706, 18.262], [-3.242, -6.979, 18.269], [-4.569, -0.094, 18.283], [-5.902, -6.966, 18.271], [-7.25, -9.275, 18.278], [-1.906, -4.677, 18.304], [-8.568, -6.978, 18.295], [-7.224, -0.117, 18.325], [-4.557, -9.275, 18.309], [-3.234, -2.414, 18.345], [-8.576, -2.423, 18.359], [-1.909, -0.128, 18.362], [-3.242, -5.45, 20.437], [-5.903, -5.456, 20.438], [-4.571, -7.735, 20.458], [-8.565, -5.448, 20.438], [-7.23, -7.742, 20.434], [-5.906, -10.016, 20.456], [-9.907, -7.743, 20.44], [-8.575, -10.015, 20.444], [-3.249, -0.878, 20.467], [-11.225, -10.014, 20.454], [-5.893, -0.883, 20.45], [-4.574, -3.179, 20.453], [-0.558, -0.879, 20.473], [-7.228, -3.176, 20.456], [-1.902, -3.168, 20.486], [-3.232, -6.984, 22.592], [-5.903, -6.984, 22.601], [-4.566, -9.27, 22.609], [-8.568, -6.984, 22.587], [-7.237, -9.269, 22.608], [-1.9, -0.126, 22.614], [-9.9, -9.266, 22.609], [-4.569, -0.122, 22.614], [-3.238, -2.411, 22.614], [-7.231, -0.122, 22.611], [-5.901, -2.41, 22.602], [-4.57, -4.7, 22.602], [-8.564, -2.411, 22.615], [-7.233, -4.7, 22.603], [-1.899, -4.703, 22.604], [-3.235, -5.456, 24.745], [-5.904, -5.457, 24.759], [-4.57, -7.741, 24.758], [-8.564, -5.458, 24.753], [-7.236, -7.743, 24.755], [-5.902, -10.026, 24.763], [-9.9, -7.737, 24.757], [-8.568, -10.025, 24.764], [-3.235, -0.878, 24.775], [-11.236, -10.023, 24.768], [-5.901, -0.882, 24.766], [-4.572, -3.167, 24.754], [-0.562, -0.88, 24.773], [-7.231, -3.168, 24.758], [-1.894, -3.166, 24.755], [-3.236, -6.99, 26.897], [-5.912, -6.992, 26.912], [-4.577, -9.276, 26.922], [-8.555, -6.99, 26.909], [-7.232, -9.271, 26.925], [-1.893, -0.125, 26.928], [-9.896, -9.268, 26.916], [-4.579, -0.125, 26.936], [-3.234, -2.411, 26.897], [-7.228, -0.131, 26.926], [-5.906, -2.406, 26.924], [-4.572, -4.695, 26.897], [-8.55, -2.409, 26.918], [-7.234, -4.685, 26.912], [-1.892, -4.706, 26.884]]}, "structure_relaxed_in_r2scan": {"lattice_angstrom": [[-8.004, 0.0, 0.0], [-4.002, -11.427, 0.0], [-1.354, 2.08, 47.406]], "species": ["Ru", "Ru", "Ru", "Ru", "Ru", "Ru", "Ru", "Ru", "Ru", "Ru", "Ru", "Ru", "Ru", "Ru", "Ru", "Ru", "Ru", "Ru", "Ru", "Ru", "Ru", "Ru", "Ru", "Ru", "Ru", "Ru", "Ru", "Ru", "Ru", "Ru", "P", "P", "P", "P", "P", "Ga", "Ga", "Ga", "Ga", "In", "In", "In", "In", "P", "P", "P", "P", "P", "P", "P", "P", "Ga", "Ga", "Ga", "Ga", "In", "In", "In", "In", "P", "P", "P", "P", "Ga", "P", "Ga", "P", "Ga", "P", "Ga", "P", "P", "In", "P", "In", "P", "In", "P", "In", "Ga", "P", "Ga", "P", "Ga", "P", "Ga", "P", "P", "In", "P", "In", "P", "In", "P", "In", "Ga", "P", "Ga", "P", "Ga", "P", "Ga", "P", "P", "In", "P", "In", "P", "In", "P", "In", "Ga", "P", "Ga", "P", "Ga", "P", "Ga", "P", "P", "P", "P", "P", "In", "In", "In", "In", "Ga", "Ga", "P", "Ga", "Ga", "P", "P", "P", "P", "P", "In", "P", "P", "In", "In", "In", "Ga", "Ga", "Ga", "Ga", "P", "P", "P", "P", "P", "Ru", "Ru", "Ru", "Ru", "Ru", "Ru", "Ru", "Ru", "Ru", "Ru", "Ru", "Ru", "Ru", "Ru", "Ru", "Ru", "Ru", "Ru", "Ru", "Ru", "Ru", "Ru", "Ru", "Ru", "Ru", "Ru", "Ru", "Ru", "Ru", "Ru", "Ru", "Ru", "Ru", "Ru", "Ru", "Ru", "Ru", "Ru", "Ru", "Ru", "Ru", "Ru", "Ru", "Ru", "Ru", "Ru", "Ru", "Ru", "Ru", "Ru", "Ru", "Ru", "Ru", "Ru", "Ru", "Ru", "Ru", "Ru", "Ru", "Ru", "Ru", "Ru", "Ru", "Ru", "Ru", "Ru", "Ru", "Ru", "Ru", "Ru", "Ru", "Ru", "Ru", "Ru", "Ru", "Ru", "Ru", "Ru", "Ru", "Ru", "Ru", "Ru", "Ru", "Ru", "Ru", "Ru", "Ru", "Ru", "Ru", "Ru"], "cartesian_positions_angstrom": [[-9.886, -7.508, -18.4], [-8.536, -5.243, -18.388], [-3.219, -5.225, -18.356], [-8.541, -9.795, -18.356], [-5.881, -0.663, -18.354], [-4.544, -7.514, -18.336], [-7.221, -7.524, -18.328], [-3.195, -0.648, -18.333], [-11.229, -9.801, -18.355], [-1.882, -2.944, -18.347], [-0.577, -0.664, -18.322], [-7.21, -2.942, -18.299], [-4.546, -2.955, -18.276], [-5.877, -9.807, -18.332], [-5.868, -5.218, -18.324], [-1.852, -4.46, -16.309], [-8.538, -6.745, -16.229], [-3.245, -6.747, -16.258], [-4.586, 0.109, -16.26], [-8.559, -2.188, -16.22], [-7.21, -9.039, -16.256], [-4.564, -9.035, -16.243], [-5.908, -2.198, -16.208], [-7.191, 0.092, -16.252], [-3.178, -2.189, -16.182], [-9.891, -9.091, -16.217], [-5.886, -6.759, -16.202], [-7.23, -4.465, -16.215], [-1.9, 0.108, -15.84], [-4.489, -4.444, -15.784], [-9.911, -7.518, -14.593], [-2.742, -3.634, -14.416], [-5.891, -9.501, -14.415], [-9.901, -10.568, -14.423], [-6.121, -3.62, -14.38], [-7.347, -6.137, -14.138], [-3.602, -0.702, -14.133], [-8.237, -0.718, -14.141], [-4.465, -6.319, -14.095], [-9.927, -8.479, -12.17], [-2.096, -2.987, -11.986], [-5.975, -8.641, -11.985], [-6.019, -2.794, -11.986], [-7.866, -6.954, -11.938], [-8.11, -1.389, -11.919], [-4.025, -7.035, -11.893], [-3.982, -1.302, -11.902], [-10.017, -10.081, -10.128], [-5.977, -4.363, -9.998], [-1.986, -4.482, -9.986], [-6.011, -10.142, -9.983], [-7.932, -5.707, -9.953], [-4.027, -5.716, -9.946], [-8.01, 0.012, -9.994], [-4.026, 0.042, -9.967], [-10.01, -8.594, -8.052], [-1.997, -2.856, -8.026], [-5.996, -2.833, -7.989], [-6.003, -8.567, -8.0], [-7.999, -1.298, -7.999], [-8.006, -7.034, -7.984], [-3.998, -1.295, -7.994], [-4.002, -7.035, -7.976], [-8.004, -5.714, -6.003], [-10.005, -10.119, -6.003], [-4.002, -5.714, -6.003], [-6.003, -10.119, -6.003], [-4.002, 0.0, -6.003], [-6.003, -4.406, -6.003], [0.0, 0.0, -6.003], [-2.001, -4.406, -6.003], [-8.004, -7.021, -4.002], [-10.005, -8.57, -4.002], [-4.002, -7.021, -4.002], [-6.003, -8.57, -4.002], [-4.002, -1.308, -4.002], [-6.003, -2.857, -4.002], [-8.004, -1.308, -4.002], [-2.001, -2.857, -4.002], [-8.004, -5.714, -2.001], [-10.005, -10.119, -2.001], [-4.002, -5.714, -2.001], [-6.003, -10.119, -2.001], [-4.002, 0.0, -2.001], [-6.003, -4.406, -2.001], [0.0, 0.0, -2.001], [-2.001, -4.406, -2.001], [-8.004, -7.021, 0.0], [-10.005, -8.57, 0.0], [-4.002, -7.021, 0.0], [-6.003, -8.57, 0.0], [-4.002, -1.308, 0.0], [-6.003, -2.857, 0.0], [-8.004, -1.308, 0.0], [-2.001, -2.857, 0.0], [-8.004, -5.714, 2.001], [-10.005, -10.119, 2.001], [-4.002, -5.714, 2.001], [-6.003, -10.119, 2.001], [-4.002, 0.0, 2.001], [-6.003, -4.406, 2.001], [0.0, 0.0, 2.001], [-2.001, -4.406, 2.001], [-8.004, -7.021, 4.002], [-10.005, -8.57, 4.002], [-4.002, -7.021, 4.002], [-6.003, -8.57, 4.002], [-4.002, -1.308, 4.002], [-6.003, -2.857, 4.002], [-8.004, -1.308, 4.002], [-2.001, -2.857, 4.002], [-8.004, -5.714, 6.003], [-10.005, -10.119, 6.003], [-4.002, -5.714, 6.003], [-6.003, -10.119, 6.003], [-4.002, 0.0, 6.003], [-6.003, -4.406, 6.003], [0.0, 0.0, 6.003], [-2.001, -4.406, 6.003], [-8.019, -7.056, 7.981], [-3.991, -7.074, 7.968], [-4.008, -1.307, 7.989], [-8.019, -1.308, 8.002], [-6.012, -2.833, 7.981], [-10.002, -8.626, 8.038], [-6.006, -8.604, 8.042], [-2.017, -2.865, 8.033], [-8.064, -5.676, 9.91], [-4.008, -5.74, 9.916], [-6.012, -4.491, 9.884], [-3.998, -0.062, 10.016], [-7.979, -0.06, 10.037], [-5.996, -10.206, 10.04], [-9.993, -10.158, 10.085], [-2.049, -4.388, 10.06], [-8.023, -6.949, 11.874], [-4.134, -7.048, 11.891], [-5.924, -3.036, 11.878], [-3.991, -1.426, 11.958], [-7.93, -1.516, 11.928], [-10.051, -8.472, 11.986], [-6.129, -8.636, 11.986], [-1.982, -3.012, 12.256], [-7.636, -6.272, 14.092], [-4.272, -6.293, 14.095], [-4.501, -0.581, 14.105], [-7.331, -0.99, 14.143], [-5.863, -3.72, 14.365], [-10.196, -9.127, 14.406], [-6.91, -9.071, 14.403], [-1.918, -4.515, 14.4], [-1.836, -0.175, 14.474], [-5.917, -5.438, 15.899], [-8.558, -9.986, 15.78], [-11.246, -10.0, 16.209], [-5.898, -0.833, 16.188], [-3.211, -5.422, 16.136], [-9.91, -7.699, 16.189], [-4.56, -3.106, 16.171], [-7.227, -7.688, 16.196], [-8.602, -5.408, 16.167], [-7.218, -3.111, 16.155], [-5.852, -9.991, 16.175], [-3.209, -0.87, 16.23], [-1.903, -3.107, 16.213], [-4.556, -7.709, 16.218], [-0.562, -0.868, 16.273], [-9.88, -9.238, 18.285], [-5.891, -2.382, 18.276], [-4.571, -4.665, 18.246], [-7.22, -4.66, 18.237], [-3.232, -6.947, 18.28], [-4.561, -0.062, 18.282], [-5.89, -6.947, 18.283], [-7.241, -9.243, 18.306], [-1.898, -4.636, 18.304], [-8.569, -6.947, 18.3], [-7.218, -0.086, 18.332], [-4.554, -9.232, 18.314], [-3.219, -2.375, 18.342], [-8.562, -2.39, 18.343], [-1.91, -0.088, 18.364], [-3.232, -5.428, 20.407], [-5.892, -5.428, 20.402], [-4.559, -7.712, 20.461], [-8.556, -5.43, 20.427], [-7.228, -7.716, 20.434], [-5.898, -9.989, 20.442], [-9.895, -7.715, 20.455], [-8.562, -10.0, 20.435], [-3.24, -0.856, 20.472], [-11.222, -9.996, 20.454], [-5.885, -0.863, 20.438], [-4.564, -3.155, 20.436], [-0.55, -0.86, 20.454], [-7.221, -3.151, 20.435], [-1.891, -3.149, 20.46], [-3.23, -6.95, 22.604], [-5.9, -6.952, 22.592], [-4.562, -9.235, 22.606], [-8.565, -6.948, 22.575], [-7.236, -9.238, 22.628], [-1.896, -0.094, 22.607], [-9.898, -9.237, 22.616], [-4.566, -0.095, 22.602], [-3.232, -2.381, 22.602], [-7.229, -0.094, 22.593], [-5.897, -2.382, 22.626], [-4.566, -4.669, 22.609], [-8.563, -2.385, 22.608], [-7.23, -4.666, 22.596], [-1.899, -4.668, 22.617], [-3.229, -5.434, 24.736], [-5.902, -5.436, 24.754], [-4.567, -7.722, 24.775], [-8.564, -5.435, 24.76], [-7.231, -7.722, 24.745], [-5.9, -10.008, 24.754], [-9.898, -7.723, 24.772], [-8.566, -10.008, 24.749], [-3.228, -0.862, 24.785], [-11.236, -10.007, 24.761], [-5.894, -0.863, 24.766], [-4.567, -3.149, 24.758], [-0.562, -0.862, 24.773], [-7.231, -3.15, 24.746], [-1.894, -3.149, 24.753], [-3.234, -6.957, 26.914], [-5.91, -6.956, 26.902], [-4.577, -9.248, 26.925], [-8.566, -6.957, 26.896], [-7.239, -9.241, 26.956], [-1.899, -0.098, 26.94], [-9.898, -9.248, 26.929], [-4.578, -0.096, 26.944], [-3.234, -2.388, 26.903], [-7.231, -0.105, 26.929], [-5.904, -2.38, 26.95], [-4.578, -4.669, 26.916], [-8.56, -2.386, 26.93], [-7.234, -4.664, 26.925], [-1.894, -4.671, 26.924]]}}, {"contact_face": "(0001)", "contact_strains_percent": [2.0, -3.5], "area_angstrom2": 68.6, "formula": "Ga21In21P43Ru76", "electron_barrier_eV": 0.62, "hole_barrier_eV": 1.12, "interface_energy_J_per_m2": 1.12, "rough_electron_barriers_at_the_semiconductors_upper_and_lower_faces_from_the_field_in_its_middle_eV": [0.47, 0.76], "k_mesh": [4, 4, 1], "largest_force_eV_per_angstrom": 0.08, "relaxation_settled": true, "thickest_mixed_layer_angstrom": 1.8, "contact_atoms": 76, "contact_atoms_over_3.6_angstrom_from_the_semiconductors": 46, "structure_from_the_learned_potential": {"lattice_angstrom": [[4.002, 5.714, 0.0], [-8.004, 5.714, 0.0], [1.541, 2.35, 42.787]], "species": ["Ru", "Ru", "Ru", "Ru", "Ru", "Ru", "Ru", "Ru", "Ru", "Ru", "Ru", "Ru", "Ru", "Ru", "Ru", "Ru", "Ru", "Ru", "Ru", "Ru", "In", "In", "P", "P", "P", "Ru", "In", "Ru", "P", "P", "Ga", "Ga", "P", "Ga", "In", "In", "In", "P", "P", "P", "Ga", "P", "Ga", "P", "Ga", "P", "P", "In", "P", "In", "P", "In", "Ga", "P", "Ga", "P", "Ga", "P", "P", "In", "P", "In", "P", "In", "Ga", "P", "Ga", "P", "Ga", "P", "P", "In", "P", "In", "P", "In", "Ga", "P", "Ga", "P", "Ga", "P", "P", "P", "P", "In", "In", "In", "Ga", "Ga", "Ga", "P", "P", "P", "P", "In", "P", "In", "P", "In", "Ga", "Ga", "P", "P", "P", "Ga", "Ru", "Ru", "Ru", "Ru", "Ru", "Ru", "Ru", "Ru", "Ru", "Ru", "P", "Ru", "Ru", "Ru", "Ru", "Ru", "Ru", "Ru", "Ru", "Ru", "Ru", "Ru", "Ru", "Ru", "Ru", "Ru", "Ru", "Ru", "Ru", "Ru", "Ru", "Ru", "Ru", "Ru", "Ru", "Ru", "Ru", "Ru", "Ru", "Ru", "Ru", "Ru", "Ru", "Ru", "Ru", "Ru", "Ru", "Ru", "Ru", "Ru", "Ru", "Ru", "Ru", "Ru", "Ru"], "cartesian_positions_angstrom": [[-2.441, 8.046, -16.119], [0.074, 7.044, -16.11], [-4.643, 6.548, -16.067], [0.842, 1.863, -16.068], [-5.075, 9.095, -16.06], [-2.111, 5.49, -16.042], [0.481, 4.446, -16.059], [-2.815, 10.715, -16.056], [-1.727, 2.876, -16.056], [2.632, 5.963, -16.033], [-4.274, 3.965, -16.013], [-3.467, 9.236, -14.085], [1.601, 7.168, -14.014], [-0.184, 3.042, -13.981], [-0.882, 8.228, -13.986], [-7.843, 6.144, -13.955], [-0.513, 5.667, -13.945], [-2.741, 4.035, -13.906], [-5.341, 5.055, -13.824], [2.067, 4.586, -13.675], [-3.082, 6.639, -13.435], [-5.826, 7.674, -12.873], [-4.073, 10.419, -12.128], [0.388, 4.663, -12.105], [-4.114, 3.983, -11.927], [-2.236, 8.841, -11.809], [-1.452, 2.641, -11.748], [-0.034, 7.19, -11.689], [-2.072, 7.127, -10.268], [-5.946, 7.056, -10.222], [-4.019, 5.62, -10.084], [-3.887, 11.408, -9.955], [2.005, 6.957, -9.813], [-0.001, 5.565, -9.844], [-5.928, 8.481, -8.113], [-1.993, 8.517, -8.087], [-2.074, 2.909, -7.927], [-4.039, 4.437, -8.003], [-3.977, 10.097, -7.988], [0.02, 4.318, -7.93], [-4.002, 5.714, -6.003], [-2.001, 7.021, -6.003], [4.002, 5.714, -6.003], [-6.003, 7.021, -6.003], [0.0, 5.714, -6.003], [2.001, 7.021, -6.003], [-4.002, 4.406, -4.002], [-2.001, 8.57, -4.002], [-4.002, 10.119, -4.002], [2.001, 2.857, -4.002], [0.0, 4.406, -4.002], [-2.001, 2.857, -4.002], [-4.002, 5.714, -2.001], [-2.001, 7.021, -2.001], [4.002, 5.714, -2.001], [-6.003, 7.021, -2.001], [0.0, 5.714, -2.001], [2.001, 7.021, -2.001], [-4.002, 4.406, 0.0], [-2.001, 8.57, 0.0], [-4.002, 10.119, 0.0], [2.001, 2.857, 0.0], [0.0, 4.406, 0.0], [-2.001, 2.857, 0.0], [-4.002, 5.714, 2.001], [-2.001, 7.021, 2.001], [4.002, 5.714, 2.001], [-6.003, 7.021, 2.001], [0.0, 5.714, 2.001], [2.001, 7.021, 2.001], [-4.002, 4.406, 4.002], [-2.001, 8.57, 4.002], [-4.002, 10.119, 4.002], [2.001, 2.857, 4.002], [0.0, 4.406, 4.002], [-2.001, 2.857, 4.002], [-4.002, 5.714, 6.003], [-2.001, 7.021, 6.003], [4.002, 5.714, 6.003], [-6.003, 7.021, 6.003], [0.0, 5.714, 6.003], [2.001, 7.021, 6.003], [-0.007, 4.374, 7.98], [-3.995, 10.127, 7.996], [-4.012, 4.409, 8.029], [-2.002, 8.57, 7.987], [-5.988, 8.57, 7.998], [-2.025, 2.848, 8.007], [-0.01, 5.673, 9.946], [-4.006, 11.479, 9.939], [-4.014, 5.708, 10.033], [-2.005, 6.979, 9.98], [1.967, 7.0, 10.021], [-5.99, 7.04, 10.036], [-0.047, 4.3, 11.909], [-1.989, 8.594, 11.884], [-3.975, 10.195, 11.917], [-5.951, 8.593, 12.04], [-3.969, 4.386, 12.06], [-2.051, 2.722, 12.11], [-0.07, 5.271, 14.004], [-3.767, 11.218, 14.012], [-2.025, 7.604, 14.204], [-5.53, 7.472, 14.282], [1.923, 7.046, 14.301], [-4.457, 4.75, 14.361], [-3.716, 7.148, 15.659], [-6.112, 5.904, 15.862], [-3.112, 2.612, 15.914], [-1.118, 6.44, 15.944], [-0.491, 1.259, 15.997], [1.377, 5.438, 16.022], [-1.735, 8.968, 16.022], [1.654, 2.872, 16.065], [-0.725, 3.809, 16.081], [-4.166, 9.928, 16.113], [-2.94, 4.917, 16.302], [-0.553, 7.856, 18.094], [-5.303, 7.306, 18.104], [-4.936, 4.747, 18.09], [-7.488, 5.729, 18.114], [-0.162, 5.235, 18.141], [1.959, 6.834, 18.143], [-2.72, 6.314, 18.17], [0.163, 2.611, 18.189], [2.336, 4.208, 18.182], [-3.139, 8.841, 18.181], [-2.326, 3.661, 18.228], [-4.091, 10.061, 20.308], [-0.466, 1.223, 20.296], [0.989, 7.987, 20.318], [-1.544, 9.037, 20.267], [1.732, 2.782, 20.301], [-0.799, 3.838, 20.327], [-3.368, 4.876, 20.277], [-5.912, 5.911, 20.259], [1.362, 5.403, 20.307], [-1.17, 6.436, 20.293], [-3.749, 7.459, 20.295], [-3.1, 8.867, 22.422], [-7.463, 5.752, 22.433], [1.992, 6.795, 22.449], [-0.567, 7.838, 22.431], [-5.289, 7.308, 22.45], [0.179, 2.632, 22.437], [-2.379, 3.681, 22.45], [-4.93, 4.719, 22.435], [2.352, 4.196, 22.439], [-0.189, 5.242, 22.448], [-2.736, 6.277, 22.434], [-4.085, 10.059, 24.582], [-0.443, 1.232, 24.578], [0.986, 7.982, 24.584], [-1.553, 9.017, 24.59], [1.723, 2.799, 24.593], [-0.805, 3.824, 24.577], [-3.362, 4.89, 24.571], [-5.925, 5.912, 24.597], [1.374, 5.391, 24.594], [-1.183, 6.428, 24.589], [-3.715, 7.478, 24.597]]}, "structure_relaxed_in_r2scan": {"lattice_angstrom": [[4.002, 5.714, 0.0], [-8.004, 5.714, 0.0], [1.532, 2.424, 42.792]], "species": ["Ru", "Ru", "Ru", "Ru", "Ru", "Ru", "Ru", "Ru", "Ru", "Ru", "Ru", "Ru", "Ru", "Ru", "Ru", "Ru", "Ru", "Ru", "Ru", "Ru", "In", "In", "P", "P", "P", "Ru", "In", "Ru", "P", "P", "Ga", "Ga", "P", "Ga", "In", "In", "In", "P", "P", "P", "Ga", "P", "Ga", "P", "Ga", "P", "P", "In", "P", "In", "P", "In", "Ga", "P", "Ga", "P", "Ga", "P", "P", "In", "P", "In", "P", "In", "Ga", "P", "Ga", "P", "Ga", "P", "P", "In", "P", "In", "P", "In", "Ga", "P", "Ga", "P", "Ga", "P", "P", "P", "P", "In", "In", "In", "Ga", "Ga", "Ga", "P", "P", "P", "P", "In", "P", "In", "P", "In", "Ga", "Ga", "P", "P", "P", "Ga", "Ru", "Ru", "Ru", "Ru", "Ru", "Ru", "Ru", "Ru", "Ru", "Ru", "P", "Ru", "Ru", "Ru", "Ru", "Ru", "Ru", "Ru", "Ru", "Ru", "Ru", "Ru", "Ru", "Ru", "Ru", "Ru", "Ru", "Ru", "Ru", "Ru", "Ru", "Ru", "Ru", "Ru", "Ru", "Ru", "Ru", "Ru", "Ru", "Ru", "Ru", "Ru", "Ru", "Ru", "Ru", "Ru", "Ru", "Ru", "Ru", "Ru", "Ru", "Ru", "Ru", "Ru", "Ru"], "cartesian_positions_angstrom": [[-2.479, 7.998, -16.121], [0.058, 6.98, -16.102], [-4.656, 6.489, -16.076], [0.845, 1.802, -16.074], [-5.089, 9.041, -16.069], [-2.123, 5.426, -16.046], [0.446, 4.401, -16.047], [-2.836, 10.655, -16.038], [-1.763, 2.822, -16.052], [2.611, 5.91, -16.042], [-4.284, 3.892, -16.003], [-3.461, 9.192, -14.068], [1.57, 7.115, -14.028], [-0.194, 2.974, -14.016], [-0.922, 8.183, -13.984], [-7.872, 6.074, -13.942], [-0.521, 5.594, -13.919], [-2.779, 3.938, -13.83], [-5.346, 4.994, -13.84], [2.056, 4.541, -13.642], [-3.084, 6.57, -13.472], [-5.828, 7.598, -12.89], [-4.092, 10.353, -12.093], [0.341, 4.56, -12.099], [-4.175, 4.046, -11.855], [-2.249, 8.824, -11.796], [-1.236, 2.359, -11.76], [0.108, 7.411, -11.691], [-2.033, 7.106, -10.256], [-5.968, 7.04, -10.208], [-4.036, 5.638, -10.042], [-3.903, 11.372, -9.917], [1.974, 6.908, -9.764], [-0.048, 5.586, -9.93], [-5.962, 8.486, -8.118], [-1.978, 8.503, -8.094], [-2.042, 2.913, -7.933], [-4.027, 4.428, -7.985], [-3.975, 10.064, -7.955], [0.017, 4.352, -7.958], [-4.002, 5.714, -6.003], [-2.001, 7.021, -6.003], [4.002, 5.714, -6.003], [-6.003, 7.021, -6.003], [0.0, 5.714, -6.003], [2.001, 7.021, -6.003], [-4.002, 4.406, -4.002], [-2.001, 8.57, -4.002], [-4.002, 10.119, -4.002], [2.001, 2.857, -4.002], [0.0, 4.406, -4.002], [-2.001, 2.857, -4.002], [-4.002, 5.714, -2.001], [-2.001, 7.021, -2.001], [4.002, 5.714, -2.001], [-6.003, 7.021, -2.001], [0.0, 5.714, -2.001], [2.001, 7.021, -2.001], [-4.002, 4.406, 0.0], [-2.001, 8.57, 0.0], [-4.002, 10.119, 0.0], [2.001, 2.857, 0.0], [0.0, 4.406, 0.0], [-2.001, 2.857, 0.0], [-4.002, 5.714, 2.001], [-2.001, 7.021, 2.001], [4.002, 5.714, 2.001], [-6.003, 7.021, 2.001], [0.0, 5.714, 2.001], [2.001, 7.021, 2.001], [-4.002, 4.406, 4.002], [-2.001, 8.57, 4.002], [-4.002, 10.119, 4.002], [2.001, 2.857, 4.002], [0.0, 4.406, 4.002], [-2.001, 2.857, 4.002], [-4.002, 5.714, 6.003], [-2.001, 7.021, 6.003], [4.002, 5.714, 6.003], [-6.003, 7.021, 6.003], [0.0, 5.714, 6.003], [2.001, 7.021, 6.003], [0.002, 4.378, 7.976], [-3.984, 10.127, 7.991], [-4.003, 4.41, 8.026], [-1.992, 8.56, 8.005], [-5.979, 8.567, 8.009], [-2.017, 2.846, 8.019], [0.009, 5.669, 9.956], [-3.986, 11.479, 9.941], [-3.998, 5.691, 10.051], [-1.991, 6.975, 9.994], [1.985, 6.998, 10.019], [-5.966, 7.033, 10.031], [-0.02, 4.289, 11.898], [-1.974, 8.615, 11.886], [-3.965, 10.207, 11.918], [-5.922, 8.579, 12.04], [-3.949, 4.39, 12.08], [-2.034, 2.709, 12.121], [-0.05, 5.166, 14.037], [-3.772, 11.169, 14.046], [-2.059, 7.665, 14.239], [-5.512, 7.531, 14.324], [1.985, 7.21, 14.404], [-4.427, 4.709, 14.416], [-3.701, 7.123, 15.696], [-6.105, 5.928, 15.9], [-3.18, 2.712, 15.94], [-1.089, 6.504, 15.968], [-0.449, 1.263, 16.078], [1.361, 5.489, 16.026], [-1.758, 8.993, 16.078], [1.669, 2.888, 16.128], [-0.726, 3.834, 16.08], [-4.148, 9.992, 16.154], [-2.838, 4.974, 16.298], [-0.565, 7.877, 18.134], [-5.321, 7.318, 18.154], [-4.959, 4.76, 18.162], [-7.486, 5.744, 18.169], [-0.18, 5.267, 18.164], [1.938, 6.853, 18.195], [-2.748, 6.319, 18.218], [0.142, 2.649, 18.206], [2.33, 4.226, 18.213], [-3.167, 8.854, 18.228], [-2.36, 3.688, 18.251], [-4.105, 10.092, 20.33], [-0.467, 1.252, 20.316], [0.97, 8.012, 20.325], [-1.545, 9.055, 20.288], [1.719, 2.81, 20.302], [-0.814, 3.869, 20.35], [-3.38, 4.902, 20.315], [-5.934, 5.937, 20.278], [1.348, 5.425, 20.304], [-1.18, 6.457, 20.319], [-3.765, 7.481, 20.32], [-3.113, 8.882, 22.459], [-7.489, 5.77, 22.467], [1.978, 6.806, 22.482], [-0.578, 7.859, 22.444], [-5.303, 7.333, 22.473], [0.165, 2.645, 22.444], [-2.396, 3.696, 22.482], [-4.945, 4.741, 22.46], [2.322, 4.215, 22.464], [-0.206, 5.263, 22.446], [-2.747, 6.296, 22.474], [-4.093, 10.078, 24.599], [-0.464, 1.252, 24.614], [0.975, 7.998, 24.6], [-1.561, 9.037, 24.609], [1.711, 2.819, 24.625], [-0.819, 3.848, 24.612], [-3.383, 4.911, 24.602], [-5.932, 5.943, 24.616], [1.346, 5.414, 24.613], [-1.196, 6.451, 24.618], [-3.738, 7.496, 24.621]]}}, {"contact_face": "(0001)", "contact_strains_percent": [2.8, -4.2], "area_angstrom2": 68.6, "formula": "Ga21In18P42Ru76", "electron_barrier_eV": 0.35, "hole_barrier_eV": 1.39, "interface_energy_J_per_m2": 0.91, "k_mesh": [4, 4, 1], "largest_force_eV_per_angstrom": 0.065, "relaxation_settled": true, "thickest_mixed_layer_angstrom": 0.6, "contact_atoms": 76, "contact_atoms_over_3.6_angstrom_from_the_semiconductors": 51, "structure_from_the_learned_potential": {"lattice_angstrom": [[4.002, 5.714, 0.0], [-8.004, 5.714, 0.0], [1.942, 2.116, 41.181]], "species": ["Ru", "Ru", "Ru", "Ru", "Ru", "Ru", "Ru", "Ru", "Ru", "Ru", "Ru", "Ru", "Ru", "Ru", "Ru", "Ru", "Ru", "Ru", "Ru", "Ru", "Ru", "Ru", "P", "P", "P", "P", "Ga", "Ga", "Ga", "In", "In", "In", "P", "P", "P", "P", "P", "Ga", "P", "Ga", "Ga", "In", "In", "In", "P", "P", "P", "Ga", "P", "Ga", "P", "Ga", "P", "P", "In", "P", "In", "P", "In", "Ga", "P", "Ga", "P", "Ga", "P", "P", "In", "P", "In", "P", "In", "Ga", "P", "Ga", "P", "Ga", "P", "P", "In", "P", "In", "P", "In", "Ga", "P", "Ga", "P", "Ga", "P", "P", "P", "In", "P", "In", "In", "Ga", "Ga", "Ga", "P", "P", "P", "P", "Ru", "Ru", "Ru", "Ru", "Ru", "Ru", "Ru", "Ru", "Ru", "Ru", "P", "Ru", "Ru", "Ru", "Ru", "Ru", "Ru", "Ru", "Ru", "Ru", "Ru", "Ru", "Ru", "Ru", "Ru", "Ru", "Ru", "Ru", "Ru", "Ru", "Ru", "Ru", "Ru", "Ru", "Ru", "Ru", "Ru", "Ru", "Ru", "Ru", "Ru", "Ru", "Ru", "Ru", "Ru", "Ru", "Ru", "Ru", "Ru", "Ru", "Ru", "Ru", "Ru", "Ru", "Ru"], "cartesian_positions_angstrom": [[-0.665, 1.141, -18.345], [-2.501, 3.221, -18.329], [0.047, 3.719, -18.334], [2.608, 4.234, -18.314], [0.787, 6.314, -18.299], [-2.816, 10.475, -18.284], [-3.562, 7.878, -18.263], [-1.026, 8.407, -18.264], [-4.329, 5.288, -18.252], [-1.755, 5.813, -18.251], [-6.112, 7.35, -18.253], [-4.334, 11.067, -16.272], [0.431, 2.228, -16.221], [-1.341, 4.271, -16.193], [-5.001, 8.485, -16.185], [-3.212, 6.371, -16.163], [1.18, 4.791, -16.2], [1.924, 7.346, -16.174], [-3.943, 3.751, -16.14], [-0.676, 6.873, -16.1], [-2.457, 8.894, -16.07], [-5.772, 5.826, -15.83], [-2.407, 3.147, -14.52], [-6.183, 7.599, -14.429], [2.301, 5.882, -14.417], [-2.102, 7.35, -14.322], [-3.3, 10.43, -14.142], [-0.217, 5.247, -14.108], [-4.132, 5.269, -14.051], [-5.995, 8.603, -12.096], [-2.043, 2.899, -12.002], [-1.924, 8.398, -11.956], [-3.88, 9.987, -11.922], [-0.021, 4.413, -11.914], [-4.066, 4.44, -11.858], [2.014, 6.982, -10.075], [-6.012, 7.073, -10.049], [-3.956, 11.432, -10.017], [-1.986, 6.945, -9.933], [0.015, 5.689, -9.933], [-4.049, 5.745, -9.916], [-1.994, 2.829, -8.028], [-5.991, 8.573, -7.996], [-2.006, 8.58, -7.984], [-3.998, 10.133, -8.018], [-4.0, 4.388, -7.986], [0.009, 4.378, -7.978], [-4.002, 5.714, -6.003], [-2.001, 7.021, -6.003], [4.002, 5.714, -6.003], [-6.003, 7.021, -6.003], [0.0, 5.714, -6.003], [2.001, 7.021, -6.003], [-4.002, 4.406, -4.002], [-2.001, 8.57, -4.002], [-4.002, 10.119, -4.002], [2.001, 2.857, -4.002], [0.0, 4.406, -4.002], [-2.001, 2.857, -4.002], [-4.002, 5.714, -2.001], [-2.001, 7.021, -2.001], [4.002, 5.714, -2.001], [-6.003, 7.021, -2.001], [0.0, 5.714, -2.001], [2.001, 7.021, -2.001], [-4.002, 4.406, 0.0], [-2.001, 8.57, 0.0], [-4.002, 10.119, 0.0], [2.001, 2.857, 0.0], [0.0, 4.406, 0.0], [-2.001, 2.857, 0.0], [-4.002, 5.714, 2.001], [-2.001, 7.021, 2.001], [4.002, 5.714, 2.001], [-6.003, 7.021, 2.001], [0.0, 5.714, 2.001], [2.001, 7.021, 2.001], [-4.002, 4.406, 4.002], [-2.001, 8.57, 4.002], [-4.002, 10.119, 4.002], [2.001, 2.857, 4.002], [0.0, 4.406, 4.002], [-2.001, 2.857, 4.002], [-4.002, 5.714, 6.003], [-2.001, 7.021, 6.003], [4.002, 5.714, 6.003], [-6.003, 7.021, 6.003], [0.0, 5.714, 6.003], [2.001, 7.021, 6.003], [-4.045, 10.172, 7.929], [-3.954, 4.333, 7.932], [-6.007, 8.589, 7.935], [-0.034, 4.384, 8.039], [-1.986, 2.762, 8.006], [-2.037, 8.594, 8.028], [3.526, 5.31, 10.101], [-3.429, 4.821, 10.16], [-0.074, 5.142, 10.291], [1.677, 7.493, 10.354], [-2.19, 7.67, 10.389], [-5.445, 8.381, 10.397], [-5.995, 5.806, 10.446], [-1.993, 5.962, 11.859], [2.005, 4.309, 11.901], [-3.815, 7.992, 11.978], [-0.907, 1.154, 12.069], [-2.558, 3.32, 12.085], [-6.328, 7.329, 12.216], [0.555, 6.569, 12.2], [-3.141, 10.555, 12.263], [-1.21, 8.577, 12.228], [-4.592, 5.377, 12.262], [-0.157, 3.521, 12.463], [2.01, 5.824, 14.241], [-2.344, 7.401, 14.252], [-0.563, 5.324, 14.229], [0.202, 7.982, 14.288], [-4.883, 6.905, 14.319], [-4.233, 9.461, 14.305], [-3.068, 4.839, 14.308], [-5.648, 4.28, 14.346], [-7.476, 6.342, 14.356], [-1.278, 2.677, 14.37], [1.298, 3.225, 14.372], [-4.528, 5.352, 16.458], [-1.256, 8.458, 16.448], [-1.98, 5.883, 16.424], [-6.347, 7.416, 16.469], [-3.091, 10.536, 16.461], [-3.79, 7.953, 16.437], [-0.17, 3.802, 16.434], [-0.903, 1.177, 16.47], [2.374, 4.319, 16.46], [-2.719, 3.295, 16.457], [0.558, 6.388, 16.414], [-5.631, 4.28, 18.603], [-2.359, 7.402, 18.598], [-3.086, 4.814, 18.601], [-7.452, 6.353, 18.606], [-4.177, 9.468, 18.598], [-4.898, 6.879, 18.594], [-1.271, 2.732, 18.592], [1.993, 5.843, 18.594], [1.274, 3.244, 18.598], [0.187, 7.921, 18.588], [-0.546, 5.334, 18.584], [-4.535, 5.349, 20.755], [-1.26, 8.462, 20.748], [-1.995, 5.881, 20.746], [-6.34, 7.416, 20.738], [-3.074, 10.527, 20.745], [-3.803, 7.95, 20.754], [-0.177, 3.803, 20.73], [-0.899, 1.201, 20.724], [2.394, 4.307, 20.726], [-2.719, 3.276, 20.743], [0.55, 6.403, 20.73]]}, "structure_relaxed_in_r2scan": {"lattice_angstrom": [[4.002, 5.714, 0.0], [-8.004, 5.714, 0.0], [1.942, 2.119, 41.167]], "species": ["Ru", "Ru", "Ru", "Ru", "Ru", "Ru", "Ru", "Ru", "Ru", "Ru", "Ru", "Ru", "Ru", "Ru", "Ru", "Ru", "Ru", "Ru", "Ru", "Ru", "Ru", "Ru", "P", "P", "P", "P", "Ga", "Ga", "Ga", "In", "In", "In", "P", "P", "P", "P", "P", "Ga", "P", "Ga", "Ga", "In", "In", "In", "P", "P", "P", "Ga", "P", "Ga", "P", "Ga", "P", "P", "In", "P", "In", "P", "In", "Ga", "P", "Ga", "P", "Ga", "P", "P", "In", "P", "In", "P", "In", "Ga", "P", "Ga", "P", "Ga", "P", "P", "In", "P", "In", "P", "In", "Ga", "P", "Ga", "P", "Ga", "P", "P", "P", "In", "P", "In", "In", "Ga", "Ga", "Ga", "P", "P", "P", "P", "Ru", "Ru", "Ru", "Ru", "Ru", "Ru", "Ru", "Ru", "Ru", "Ru", "P", "Ru", "Ru", "Ru", "Ru", "Ru", "Ru", "Ru", "Ru", "Ru", "Ru", "Ru", "Ru", "Ru", "Ru", "Ru", "Ru", "Ru", "Ru", "Ru", "Ru", "Ru", "Ru", "Ru", "Ru", "Ru", "Ru", "Ru", "Ru", "Ru", "Ru", "Ru", "Ru", "Ru", "Ru", "Ru", "Ru", "Ru", "Ru", "Ru", "Ru", "Ru", "Ru", "Ru", "Ru"], "cartesian_positions_angstrom": [[-0.651, 1.145, -18.348], [-2.499, 3.235, -18.337], [0.045, 3.717, -18.323], [2.618, 4.235, -18.319], [0.789, 6.338, -18.319], [-2.808, 10.498, -18.305], [-3.573, 7.892, -18.269], [-1.014, 8.423, -18.249], [-4.325, 5.291, -18.244], [-1.753, 5.812, -18.272], [-6.105, 7.364, -18.288], [-4.334, 11.058, -16.293], [0.439, 2.226, -16.238], [-1.329, 4.277, -16.174], [-5.014, 8.481, -16.203], [-3.202, 6.386, -16.185], [1.187, 4.812, -16.253], [1.937, 7.333, -16.182], [-3.941, 3.776, -16.13], [-0.679, 6.873, -16.139], [-2.458, 8.908, -16.098], [-5.775, 5.862, -15.822], [-2.426, 3.118, -14.542], [-6.194, 7.642, -14.429], [2.314, 5.895, -14.44], [-2.097, 7.405, -14.358], [-3.295, 10.406, -14.157], [-0.195, 5.225, -14.136], [-4.177, 5.25, -14.055], [-6.01, 8.587, -12.076], [-2.05, 2.896, -12.012], [-1.932, 8.386, -11.952], [-3.893, 9.974, -11.928], [-0.029, 4.412, -11.925], [-4.075, 4.429, -11.857], [2.012, 6.982, -10.071], [-6.02, 7.063, -10.033], [-3.961, 11.415, -10.028], [-1.992, 6.934, -9.932], [0.018, 5.684, -9.946], [-4.057, 5.734, -9.92], [-1.996, 2.825, -8.046], [-5.999, 8.572, -8.006], [-2.011, 8.575, -8.002], [-4.002, 10.133, -8.01], [-4.002, 4.388, -7.974], [0.002, 4.385, -7.972], [-4.002, 5.714, -6.003], [-2.001, 7.021, -6.003], [4.002, 5.714, -6.003], [-6.003, 7.021, -6.003], [0.0, 5.714, -6.003], [2.001, 7.021, -6.003], [-4.002, 4.406, -4.002], [-2.001, 8.57, -4.002], [-4.002, 10.119, -4.002], [2.001, 2.857, -4.002], [0.0, 4.406, -4.002], [-2.001, 2.857, -4.002], [-4.002, 5.714, -2.001], [-2.001, 7.021, -2.001], [4.002, 5.714, -2.001], [-6.003, 7.021, -2.001], [0.0, 5.714, -2.001], [2.001, 7.021, -2.001], [-4.002, 4.406, 0.0], [-2.001, 8.57, 0.0], [-4.002, 10.119, 0.0], [2.001, 2.857, 0.0], [0.0, 4.406, 0.0], [-2.001, 2.857, 0.0], [-4.002, 5.714, 2.001], [-2.001, 7.021, 2.001], [4.002, 5.714, 2.001], [-6.003, 7.021, 2.001], [0.0, 5.714, 2.001], [2.001, 7.021, 2.001], [-4.002, 4.406, 4.002], [-2.001, 8.57, 4.002], [-4.002, 10.119, 4.002], [2.001, 2.857, 4.002], [0.0, 4.406, 4.002], [-2.001, 2.857, 4.002], [-4.002, 5.714, 6.003], [-2.001, 7.021, 6.003], [4.002, 5.714, 6.003], [-6.003, 7.021, 6.003], [0.0, 5.714, 6.003], [2.001, 7.021, 6.003], [-4.036, 10.193, 7.937], [-3.957, 4.34, 7.939], [-5.997, 8.607, 7.934], [-0.033, 4.393, 8.037], [-1.988, 2.769, 8.007], [-2.039, 8.602, 8.011], [3.527, 5.335, 10.118], [-3.412, 4.811, 10.176], [-0.056, 5.159, 10.305], [1.667, 7.513, 10.384], [-2.2, 7.72, 10.388], [-5.435, 8.412, 10.417], [-5.993, 5.838, 10.474], [-2.019, 6.008, 11.845], [1.946, 4.33, 11.876], [-3.82, 8.024, 11.976], [-0.918, 1.145, 12.112], [-2.528, 3.329, 12.125], [-6.34, 7.361, 12.236], [0.545, 6.591, 12.238], [-3.131, 10.578, 12.277], [-1.208, 8.567, 12.227], [-4.599, 5.395, 12.28], [-0.158, 3.517, 12.487], [2.007, 5.822, 14.278], [-2.34, 7.421, 14.287], [-0.572, 5.314, 14.207], [0.194, 7.996, 14.312], [-4.878, 6.911, 14.314], [-4.23, 9.459, 14.33], [-3.066, 4.868, 14.324], [-5.644, 4.282, 14.34], [-7.478, 6.348, 14.359], [-1.269, 2.678, 14.388], [1.292, 3.256, 14.376], [-4.529, 5.342, 16.441], [-1.264, 8.464, 16.437], [-1.985, 5.886, 16.421], [-6.354, 7.417, 16.466], [-3.09, 10.545, 16.46], [-3.796, 7.941, 16.447], [-0.175, 3.798, 16.45], [-0.902, 1.173, 16.462], [2.366, 4.325, 16.444], [-2.733, 3.302, 16.445], [0.56, 6.387, 16.427], [-5.635, 4.285, 18.595], [-2.355, 7.397, 18.605], [-3.087, 4.821, 18.599], [-7.455, 6.359, 18.585], [-4.181, 9.473, 18.581], [-4.896, 6.873, 18.574], [-1.269, 2.726, 18.59], [1.996, 5.842, 18.604], [1.27, 3.244, 18.597], [0.186, 7.927, 18.585], [-0.548, 5.325, 18.567], [-4.536, 5.36, 20.766], [-1.263, 8.468, 20.717], [-2.002, 5.884, 20.738], [-6.348, 7.412, 20.739], [-3.076, 10.54, 20.728], [-3.799, 7.953, 20.759], [-0.173, 3.812, 20.734], [-0.903, 1.2, 20.739], [2.389, 4.311, 20.698], [-2.734, 3.291, 20.736], [0.551, 6.412, 20.746]]}}, {"contact_face": "(10-10)", "contact_strains_percent": [5.7, -6.1], "area_angstrom2": 45.7, "formula": "Ga12In12P27Ru43", "electron_barrier_eV": 0.61, "hole_barrier_eV": 1.12, "interface_energy_J_per_m2": 0.35, "rough_electron_barriers_at_the_semiconductors_upper_and_lower_faces_from_the_field_in_its_middle_eV": [0.81, 0.41], "k_mesh": [4, 4, 1], "largest_force_eV_per_angstrom": 0.187, "relaxation_settled": true, "thickest_mixed_layer_angstrom": 1.1, "contact_atoms": 43, "contact_atoms_over_3.6_angstrom_from_the_semiconductors": 20, "structure_from_the_learned_potential": {"lattice_angstrom": [[4.002, 5.714, 0.0], [-4.002, 5.714, 0.0], [0.137, 3.334, 37.589]], "species": ["Ru", "Ru", "Ru", "Ru", "Ru", "Ru", "Ru", "Ru", "Ru", "P", "P", "P", "Ru", "Ru", "Ru", "Ru", "P", "P", "Ga", "Ga", "In", "In", "P", "P", "Ga", "P", "Ga", "P", "P", "In", "P", "In", "Ga", "P", "Ga", "P", "P", "In", "P", "In", "Ga", "P", "Ga", "P", "P", "In", "P", "In", "Ga", "P", "Ga", "P", "P", "P", "In", "In", "Ga", "Ga", "P", "P", "P", "P", "In", "In", "Ru", "Ru", "Ru", "Ru", "Ru", "Ru", "Ru", "Ru", "Ru", "Ru", "Ru", "Ru", "Ru", "Ru", "Ru", "Ru", "Ru", "Ru", "Ru", "Ru", "Ru", "Ru", "Ru", "Ru", "Ru", "Ru", "Ru", "Ru", "Ru", "Ru"], "cartesian_positions_angstrom": [[1.888, 7.051, -15.036], [-2.155, 4.412, -15.084], [1.857, 4.291, -15.028], [-2.156, 7.17, -14.93], [-0.072, 8.667, -14.33], [-0.248, 2.858, -14.268], [-0.118, 11.431, -14.138], [-0.132, 5.663, -14.135], [1.852, 2.902, -12.591], [0.152, 7.329, -12.513], [-0.294, 4.009, -12.301], [-0.576, 10.342, -12.236], [1.499, 9.118, -11.99], [-0.23, 1.365, -11.683], [-1.561, 6.059, -11.714], [1.331, 5.579, -11.678], [1.961, 7.48, -10.391], [-2.434, 7.768, -10.452], [-3.295, 5.11, -10.175], [-0.156, 5.457, -9.803], [1.927, 8.449, -8.031], [-1.99, 8.573, -8.066], [0.024, 10.132, -8.035], [-0.06, 4.303, -7.845], [4.002, 5.714, -6.003], [-2.001, 7.021, -6.003], [0.0, 5.714, -6.003], [2.001, 7.021, -6.003], [0.0, 10.119, -4.002], [2.001, 2.857, -4.002], [0.0, 4.406, -4.002], [2.001, 8.57, -4.002], [4.002, 5.714, -2.001], [-2.001, 7.021, -2.001], [0.0, 5.714, -2.001], [2.001, 7.021, -2.001], [0.0, 10.119, 0.0], [2.001, 2.857, 0.0], [0.0, 4.406, 0.0], [2.001, 8.57, 0.0], [4.002, 5.714, 2.001], [-2.001, 7.021, 2.001], [0.0, 5.714, 2.001], [2.001, 7.021, 2.001], [0.0, 10.119, 4.002], [2.001, 2.857, 4.002], [0.0, 4.406, 4.002], [2.001, 8.57, 4.002], [4.002, 5.714, 6.003], [-2.001, 7.021, 6.003], [0.0, 5.714, 6.003], [2.001, 7.021, 6.003], [-0.004, 10.099, 7.972], [-0.004, 4.388, 7.977], [-2.005, 8.568, 8.019], [1.996, 8.568, 8.019], [-0.005, 11.426, 9.92], [-0.005, 5.718, 9.922], [1.999, 7.016, 10.015], [-2.007, 7.016, 10.015], [-0.008, 4.816, 12.174], [-0.009, 10.529, 12.174], [1.994, 7.675, 12.488], [-2.009, 7.675, 12.488], [1.993, 4.762, 13.335], [-2.009, 4.76, 13.335], [-0.007, 3.17, 13.974], [-0.008, 8.883, 13.973], [-0.008, 6.379, 13.949], [-0.008, 0.664, 13.951], [1.994, 6.282, 15.54], [-2.007, 6.282, 15.541], [1.994, 3.301, 15.578], [-2.008, 3.302, 15.578], [-0.006, 10.518, 16.233], [-0.007, 4.805, 16.23], [-0.007, 1.914, 16.369], [-0.007, 7.628, 16.371], [1.996, 4.822, 17.814], [1.997, 7.613, 17.962], [-2.008, 4.816, 17.815], [-2.009, 7.619, 17.958], [-0.004, 0.442, 18.696], [-0.006, 3.419, 18.624], [-0.008, 6.164, 18.696], [-0.006, 9.123, 18.623], [2.002, 6.172, 20.301], [-2.017, 3.429, 20.212], [-2.013, 6.177, 20.315], [2.006, 3.382, 20.208], [-0.024, 1.99, 20.917], [0.015, 4.739, 20.98], [0.004, 7.666, 20.958], [-0.023, 10.454, 21.043]]}, "structure_relaxed_in_r2scan": {"lattice_angstrom": [[4.002, 5.714, 0.0], [-4.002, 5.714, 0.0], [0.538, 3.156, 37.647]], "species": ["Ru", "Ru", "Ru", "Ru", "Ru", "Ru", "Ru", "Ru", "Ru", "P", "P", "P", "Ru", "Ru", "Ru", "Ru", "P", "P", "Ga", "Ga", "In", "In", "P", "P", "Ga", "P", "Ga", "P", "P", "In", "P", "In", "Ga", "P", "Ga", "P", "P", "In", "P", "In", "Ga", "P", "Ga", "P", "P", "In", "P", "In", "Ga", "P", "Ga", "P", "P", "P", "In", "In", "Ga", "Ga", "P", "P", "P", "P", "In", "In", "Ru", "Ru", "Ru", "Ru", "Ru", "Ru", "Ru", "Ru", "Ru", "Ru", "Ru", "Ru", "Ru", "Ru", "Ru", "Ru", "Ru", "Ru", "Ru", "Ru", "Ru", "Ru", "Ru", "Ru", "Ru", "Ru", "Ru", "Ru", "Ru", "Ru"], "cartesian_positions_angstrom": [[1.453, 7.236, -15.092], [-2.57, 4.655, -15.144], [1.466, 4.442, -15.037], [-2.558, 7.378, -14.987], [-0.418, 8.929, -14.333], [-0.667, 3.037, -14.324], [-0.575, 11.689, -14.162], [-0.542, 5.793, -14.211], [1.535, 2.994, -12.544], [-0.236, 7.474, -12.672], [-0.428, 4.164, -12.386], [-0.624, 10.275, -12.301], [1.428, 8.941, -12.038], [-0.284, 1.078, -11.564], [-1.59, 6.029, -11.622], [1.278, 5.861, -12.111], [1.901, 7.434, -10.34], [-2.544, 7.752, -10.409], [-3.31, 4.925, -10.173], [0.029, 5.75, -9.853], [2.053, 8.508, -7.999], [-1.977, 8.557, -8.057], [0.059, 10.069, -7.981], [0.031, 4.41, -7.929], [4.002, 5.714, -6.003], [-2.001, 7.021, -6.003], [0.0, 5.714, -6.003], [2.001, 7.021, -6.003], [0.0, 10.119, -4.002], [2.001, 2.857, -4.002], [0.0, 4.406, -4.002], [2.001, 8.57, -4.002], [4.002, 5.714, -2.001], [-2.001, 7.021, -2.001], [0.0, 5.714, -2.001], [2.001, 7.021, -2.001], [0.0, 10.119, 0.0], [2.001, 2.857, 0.0], [0.0, 4.406, 0.0], [2.001, 8.57, 0.0], [4.002, 5.714, 2.001], [-2.001, 7.021, 2.001], [0.0, 5.714, 2.001], [2.001, 7.021, 2.001], [0.0, 10.119, 4.002], [2.001, 2.857, 4.002], [0.0, 4.406, 4.002], [2.001, 8.57, 4.002], [4.002, 5.714, 6.003], [-2.001, 7.021, 6.003], [0.0, 5.714, 6.003], [2.001, 7.021, 6.003], [-0.004, 10.094, 7.967], [-0.005, 4.382, 7.967], [-2.006, 8.562, 8.022], [1.997, 8.561, 8.023], [-0.007, 11.424, 9.914], [-0.008, 5.713, 9.914], [1.994, 7.011, 10.009], [-2.009, 7.011, 10.006], [-0.014, 4.833, 12.184], [-0.009, 10.541, 12.186], [1.993, 7.7, 12.463], [-2.017, 7.691, 12.461], [1.986, 4.77, 13.36], [-2.01, 4.769, 13.361], [-0.009, 3.17, 13.99], [-0.015, 8.885, 13.984], [-0.012, 6.395, 13.959], [-0.011, 0.675, 13.964], [1.985, 6.275, 15.553], [-2.01, 6.28, 15.554], [1.989, 3.323, 15.597], [-2.018, 3.324, 15.588], [-0.014, 10.522, 16.276], [-0.012, 4.797, 16.277], [-0.018, 1.929, 16.398], [-0.01, 7.64, 16.405], [1.987, 4.814, 17.829], [1.988, 7.637, 17.954], [-2.015, 4.815, 17.827], [-2.014, 7.64, 17.948], [-0.014, 0.442, 18.709], [-0.017, 3.437, 18.657], [-0.016, 6.165, 18.713], [-0.013, 9.14, 18.648], [1.987, 6.182, 20.304], [-2.029, 3.42, 20.223], [-2.017, 6.204, 20.316], [1.998, 3.357, 20.22], [-0.042, 1.968, 20.956], [-0.002, 4.751, 21.011], [0.008, 7.653, 21.019], [-0.024, 10.482, 21.034]]}}], "notes_on_the_results": {"notes": ["in cells 3 and 4 the two interfaces together are rich in the semiconductor's anions, as the search could choose among a face's endings and add atoms; a real contact with fewer to draw on could have another barrier", "in 1 of its 4 cells the two crystals have mixed, so the interface isn't abrupt: the barrier there is that of the mixed layer found, and not of the contact's own crystal and face, and the interface energy includes the heat of that reaction, as far as this thin cell and short search let it go", "the search could add or remove atoms at the chemical potentials given, as if from a reservoir, and the interface energy includes what that gained; had the two crystals been their only source, with pure elements left over or the alloy's proportions shifted, the same cells would give 0.97 J/m², or less if those elements reacted in turn"]}, "run_times": ["structure search with the learned potential PET-MAD, 5 runs (94 to 242 atoms): 546 to 805 s each on 16 vCPUs (AMD EPYC, Intel Xeon).", "r²SCAN relaxation in our DFT code (242 atoms): 368 s on 60 vCPUs (AMD EPYC).", "r²SCAN single point in our DFT code (242 atoms): 752 s on 60 vCPUs (AMD EPYC).", "r²SCAN relaxation in our DFT code, 3 runs (94 to 161 atoms): 224 to 628 s each on 16 vCPUs (AMD EPYC, Intel Xeon).", "r²SCAN single point in our DFT code (161 atoms): 121 s on 60 vCPUs (AMD EPYC).", "r²SCAN single point in our DFT code, 2 runs (94 to 157 atoms): 95 to 342 s each on 16 vCPUs (Intel Xeon)."]}